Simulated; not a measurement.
{"formula": "Ag2Al2Se3S", "space_group": "C2", "property": "point defect", "of": {"defect": "Mg on Al's site"}, "method": {"name": "HSE06 supercell at one k-point, with the atoms held where r²SCAN left them after a search in PBEsol, and corrected for its size", "program": "VASP 6.6.1, with our DFT code for the band gap and the permittivities, and pydefect 0.10.1 for the correction", "known_error": "Only two deep acceptors' levels were checked, which were 0.06 and 0.13 eV deeper than measured."}, "notes": ["Charges from +1 to −1 were calculated, in a supercell of 48 atoms whose images lie 10.9 Å apart. There, at one mean-value k-point, away from Γ, VASP relaxed eight defect structures with PBEsol, and then, with r²SCAN, the best at each charge that the defect held. A relaxation stops, often at its first step in the second functional, once it is predicted to gain under 4 meV more in the first or 8 meV in the second, and that gain is counted. One that runs out of steps may have up to 50 meV left. The size correction (after Kumagai and Oba) uses a static permittivity of 8.0 to 8.5 by axis.", "Only the nearest neighbours are listed, so longer bonds may be left out.", "The remaining notes are on the crystal's structure and ground state.", "r²SCAN puts Cu's and Ag's filled d levels too high, so such a compound's gap is typically 0.6 to 1.1 eV too narrow, and can close."], "caution": "Some of these results are doubtful; see the notes after them.", "structure": {"cell": {"a": 12.223, "b": 5.982, "c": 5.883, "beta": 118.28}, "sites": [["Ag", "4c", 0.1158, 0, 0.8415], ["Al", "4c", 0.1233, 0.489, 0.3775], ["Se", "2a", 0, 0.7069, 0], ["Se", "4c", 0.2539, 0.7348, 0.7204], ["S", "2b", 0, 0.296, 0.5]], "relaxed_in": "r²SCAN", "starting_structure": "a calculated one from the Open Quantum Materials Database"}, "values": {"host_band_gap_eV": 2.5, "stable_charges": [0, -1], "transition_levels": [{"charges": "0/-1", "above_valence_band_eV": null, "below_conduction_band_eV": null}]}, "ground_state": {"method": "r²SCAN", "program": "our DFT code", "energy_above_hull_meV_per_atom": 3, "magnetic_order": "none"}, "notes_on_the_results": {"notes": ["VASP then ran HSE06 on three of the defect's structures and on the perfect cell, with the atoms held. Those are the states that were stable in r²SCAN or might become so, and the hybrid hasn't tested any other charge. The valence-band top is the perfect cell's highest level, moved by r²SCAN's step from its k-point to the true top, and the gap of 2.5 eV is HSE06's by our DFT code.", "A carrier is widely spread in the hybrid. In so small a cell its exchange with itself and the size correction then make its level too deep, so that isn't settled. In our tests such acceptors came out 0.15 to 0.35 eV deeper than measured.", "As the Fermi level rises through the gap, the defect's charge goes from 0 to −1. (0/−1) isn't settled, and came out 0.34 eV above the valence-band top and 2.16 eV below the conduction-band bottom. No positive state was found to be stable in the gap (though the crossing (+1/0) lies only 0.05 eV inside the valence band).", "Counting from the valence-band top, the study from r²SCAN's energies, in the same gap, has (0/−1) at 0.20 eV.", "At a charge of −1, it has 1 S at 2.41 Å and 3 Se at 2.52 Å, where Al had 1 S at 2.27 Å and 3 Se at 2.39 Å. At a charge of 0, with one unpaired electron and 35% of the atoms' spin on three Se and one Ag, it has 1 S at 2.41 Å and 3 Se at 2.54 Å, where Al had 1 S at 2.27 Å and 3 Se at 2.39 Å.", "At a charge of 0 a carrier has a wide orbital, which in so small a cell gains up to 0.12 eV too much by exchange with itself, so it may be bound that much less.", "At a charge of +1 at least one starting structure didn't settle, or rearranged the whole cell, and is left out.", "HSE06 often makes so wide a gap too narrow, by a few tenths of an eV or, in the widest, by over 2 eV, so levels may lie further from one edge or both than is given, and one just inside the true gap may be missed."]}, "run_times": {"this_property": ["Our DFT code, r²SCAN single point (8 atoms, 60 k-points): 11 s on 4 vCPUs (AMD EPYC).", "Our DFT code, HSE06 single point with band energies (8 atoms, 60 k-points, bands at 3 k-points): 76 s on 16 vCPUs (AMD EPYC).", "Our DFT code, r²SCAN single point with band energies (8 atoms, 5×5×5 k-mesh, bands at 4 k-points): 15 s on 4 vCPUs (AMD EPYC).", "Our DFT code, r²SCAN DFPT Γ-point phonons, permittivity and Born charges with their ground state (8 atoms, 75 k-points, further k-points of its own for the field's response): 47 s on 16 vCPUs (AMD EPYC).", "pydefect, finite-size charge corrections, 16 runs: 2 to 3 s each on 4 vCPUs (AMD EPYC), summing to 45 s.", "Its runs, timed or not, include those on the perfect crystal, and the semilocal search for the defect's structures."]}}